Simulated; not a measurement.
{"formula": "TlSrNpBr6", "space_group": "P-31c", "property": "band gap", "method": {"name": "HSE06, without phonons or spin–orbit coupling", "program": "dft", "known_error": "We have no test on such magnets, and in our tests on four magnetic dioxides of actinides HSE06 missed the measured gap by 0.3 eV on average."}, "notes": ["Whether the gap is direct is judged in the zone of the magnetic cell, which is twice as large as the crystal's primitive cell and folds its bands.", "Spin–orbit coupling, which is left out, may narrow this gap.", "In our tests on 202 insulators with thallium, it took 0.15 eV off the gap in the median, and up to 1.0.", "HSE06 with spin–orbit coupling isn't set up here for magnets.", "The remaining notes are on the crystal's structure and ground state.", "A partly filled 5f shell has several states in r²SCAN, and a calculation can end in one that is up to 0.1 eV per atom above the lowest, with another gap and another ranking of the magnetic orders.", "The ground state's moments on neptunium are the spins alone, without the orbital moments that spin–orbit coupling brings. The real moments on neptunium, and their order, may be quite different, or they may vanish.", "r²SCAN puts the filled 5f levels of neptunium too high and the empty ones too low, so the real gap may be much wider than r²SCAN's, as it was by 1.5 to 2 eV in our tests of three dioxides.", "r²SCAN+rVV10 can choose the wrong magnetic order, or give one to a crystal that really has none."], "caution": "The crystal's structure or ground state is in some doubt; see the notes after the results.", "values": {"band_gap_eV": 3.77, "gap_type": "indirect, but nearly direct", "least_direct_gap_eV": 3.79, "band_gap_with_spin_orbit_eV": null}, "structure": {"cell": {"a": 7.732, "c": 13.336}, "sites": [["Tl", "2b", 0, 0, 0], ["Sr", "2c", "1/3", "2/3", 0.25], ["Np", "2d", "2/3", "1/3", 0.25], ["Br", "12i", 0.0135, 0.3709, 0.6265]], "relaxed_in": "r²SCAN+rVV10", "starting_structure": "a calculated one from the Alexandria database"}, "ground_state": {"method": "r²SCAN+rVV10", "program": "dft", "energy_above_hull_meV_per_atom": 78, "band_gap_eV": 1.91, "magnetic_order": "antiferromagnetic"}, "notes_on_the_results": {"notes": ["The remaining notes are on the crystal's structure and ground state.", "In its magnetic order, a distortion strains the crystal by up to 0.8% and shifts atoms by up to 0.03 Å, which is averaged out in the structure that is given."]}, "run_times": {"this_property": ["HSE06 single point with band energies, 2 runs (36 atoms, 4 k-points, bands at 6 k-points, spin-polarised): 50 to 73 min each on 32 vCPUs (Intel Xeon).", "PBEsol+U single point, 2 runs (36 atoms, 2 k-points, spin-polarised): 57 s to 2.3 min each on 4 vCPUs (Intel Xeon).", "PBEsol+U single point (36 atoms, 2 k-points, spin-polarised): 96 s on 16 vCPUs (Intel Xeon).", "PBEsol+U search for the lowest filling of the orbitals (36 atoms, 2 k-points, spin-polarised, light settings): 17 min on 4 vCPUs (Intel Xeon).", "Together these used 68 vCPU-hours."]}}